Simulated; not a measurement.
{"formula": "C12H12AlCl2N", "space_group": "P2_1", "property": "refractive index and optical absorption", "method": {"name": "r²SCAN+rVV10 by independent particles, moved to HSE06's gap, without excitons, local fields, phonons or spin–orbit coupling", "program": "dft", "known_error": "In our tests on three crystals of molecules or rare-gas atoms the refractive index was 6 to 9% too high, partly because their relaxed cells are denser than the measured ones."}, "notes": ["Local fields, which are strong in a molecule or a molecular ion, would lower the index most along its bonds, and can halve the birefringence.", "The onsets rest on HSE06's gap, which is too narrow in such crystals, and leave out excitons, which lower a real edge and so take back much of that error, or reverse it. In our two tests, that gap lay 0.3 and 0.4 eV above the measured edge of absorption.", "Coordinates of k are in the reciprocal axes of the conventional cell.", "The remaining notes are on the crystal's structure and ground state.", "In a crystal of molecules, the gap in r²SCAN+rVV10 was typically 35 to 45% narrower than by G₀W₀ in our tests."], "structure": {"cell": {"a": 6.241, "b": 10.619, "c": 9.571, "beta": 105.22}, "sites": [["N", "2a", 0.1131, 0.0016, 0.2646], ["H", "2a", 0.0872, 0.4933, 0.5889], ["H", "2a", 0.1371, 0.8029, 0.2415], ["H", "2a", 0.1655, 0.4278, 0.2266], ["H", "2a", 0.1126, 0.0672, 0.7112], ["H", "2a", 0.1698, 0.3948, 0.9734], ["H", "2a", 0.2044, 0.5782, 0.7507], ["H", "2a", 0.1958, 0.41, 0.7526], ["H", "2a", 0.2443, 0.861, 0.4209], ["H", "2a", 0.3965, 0.8845, 0.2901], ["H", "2a", 0.3184, 0.8369, 1.0095], ["H", "2a", 0.3579, 0.8265, 0.762], ["H", "2a", 0.4378, 0.2104, 0.7935], ["Al", "2a", 0.3028, 0.1435, 0.3689], ["C", "2a", 0.0477, 0.4786, 0.1425], ["C", "2a", 0.0516, 0.4605, 0.9974], ["C", "2a", 0.1089, 0.4954, 0.7054], ["C", "2a", 0.0962, 0.0246, 0.1103], ["C", "2a", 0.1068, 0.0562, 0.8229], ["C", "2a", 0.2307, 0.8789, 0.307], ["C", "2a", 0.2494, 0.1119, 0.0793], ["C", "2a", 0.2592, 0.124, 0.9324], ["C", "2a", 0.3863, 0.1855, 0.1926], ["C", "2a", 0.4223, 0.205, 0.9037], ["C", "2a", 0.4425, 0.7746, 0.9867], ["C", "2a", 0.4644, 0.7671, 0.8438], ["Cl", "2a", 0.0866, 0.2651, 0.4466], ["Cl", "2a", 0.4546, 0.5705, 0.4483]], "relaxed_in": "r²SCAN+rVV10", "starting_structure": "a measured one from the Crystallography Open Database"}, "values": {"refractive_index_at_long_wavelengths": 1.78, "electronic_permittivity": 3.16, "refractive_index_at_589_nm": 1.84, "refractive_index_at_589_nm_by_polarisation": {"along b": 1.78, "along a": 1.82, "perpendicular to the ab plane": 1.9}, "birefringence_at_long_wavelengths": 0.099, "birefringence_at_589_nm": 0.115, "abbe_number": 17, "onset_of_direct_absorption_at_1_per_μm_eV": 3.95, "onset_above_band_gap_eV": 0.02, "onset_of_direct_absorption_at_10_per_μm_eV": 3.95, "direct_absorption_at_589_nm_per_μm": 0, "efficiency_of_an_ideal_solar_cell_0.5_μm_thick_by_direct_absorption_percent": 0.0}, "ground_state": {"method": "r²SCAN+rVV10", "program": "dft", "energy_above_hull_meV_per_atom": 177, "magnetic_order": "none"}, "notes_on_the_results": {"notes": ["Every transition is moved up by 0.67 eV, which makes the least direct gap 3.95 eV, as in HSE06. That is also its band gap, to within 0.02 eV.", "The transition across r²SCAN+rVV10's least direct gap, at a point near k = (0.17, 0, −0.56), is weak: its Kane energy 2|p|²/m is 0.59 eV, as a mean over polarisations. That is summed over the 2 transitions within about 0.03 eV of the lowest. The first transition at that point whose mean Kane energy is 1 eV or more lies 0.62 eV higher. But absorption is strong just above that gap, so the transition across the least direct gap doesn't describe the edge.", "The polarisations' onsets lie close together: their spread, from where one reaches 1 per μm to where all do, is 0.04 eV.", "Up to 11 eV, the mean ε₂, smoothed by 0.1 eV, has peaks of 2.2 at 4.1 eV, 8.3 at 4.9 eV, 2.9 at 5.8 eV and 2.3 at 7.3 eV.", "The remaining notes are on the crystal's structure and ground state.", "Its volume ends 7% smaller than in the measured structure from which it began. The calculation leaves out thermal and zero-point expansion."]}, "run_times": {"this_property": ["HSE06 single point with band energies (56 atoms, 12 k-points, bands at 9 k-points): 80 s on 16 vCPUs (Intel Xeon).", "r²SCAN+rVV10 single point with independent-particle optics (56 atoms, 36 k-points, 225 bands, k·p interpolation between the k-points): 82 s on 16 vCPUs (Intel Xeon).", "r²SCAN+rVV10 single point with independent-particle optics (56 atoms, 36 k-points, 1 k-point for the optics, 81 empty bands): 22 s on 16 vCPUs (AMD EPYC).", "Together these used 49 vCPU-minutes."]}}